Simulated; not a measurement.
{"formula": "CsKNa2Li12Si4O16", "space_group": "I4/m", "property": "Seebeck coefficient against doping and temperature", "of": {"carriers": "electrons"}, "method": {"name": "Boltzmann equation at a constant relaxation time, on HSE06's bands with spin–orbit coupling, as our own script fitted them to its levels and r²SCAN's", "program": "The DFT code and BoltzTraP2 26.3.1", "known_error": "In our only tests with gaps over 1 eV in r²SCAN, on three oxides and TiCoSb, whose gaps reach 2.2 eV, it fell short of all 14 measured coefficients, typically by a third."}, "notes": ["BoltzTraP2 interpolated the bands from 67 k-points that symmetry leaves distinct, and misses further points near the edges by about 2 meV.", "Each mass is that of one parabolic band with as many electrons and the same conductivity or Seebeck coefficient.", "The values without an axis are for grains of all orientations side by side.", "While one sign of carrier conducts, the coefficient depends on how the relaxation time changes with energy, and not on its length. The second set of values has scattering in proportion to the density of states, which in doped crystals missed measurements by more, nearly always falling short, and sometimes had the wrong sign.", "The highest power factor is sought among the dopings of 10¹⁷ to 10²¹ per cm³ that give the coefficient the carriers' own sign, and leave the Fermi level within 0.5 eV of the gap.", "Doping only moves the Fermi level in the static crystal's bands, which is crude at 10²¹ per cm³. Phonon drag and polarons are left out, and whether the crystal can be so doped or so heated isn't calculated.", "The remaining notes are on the crystal's structure and ground state.", "The gap in r²SCAN is typically 20 to 30% too narrow, by our tests."], "caution": "Some of these results are doubtful; see the notes after them.", "structure": {"cell": {"a": 10.995, "c": 6.363}, "sites": [["Cs", "2a", 0, 0, 0], ["K", "2b", 0, 0, 0.5], ["Na", "4d", 0, 0.5, 0.25], ["Li", "8h", 0.0747, 0.289, 0], ["Li", "16i", 0.1135, 0.7572, 0.2585], ["Si", "8h", 0.2142, 0.5789, 0], ["O", "8h", 0.0979, 0.6716, 0], ["O", "8h", 0.1626, 0.4383, 0], ["O", "16i", 0.0956, 0.2058, 0.2846]], "relaxed_in": "r²SCAN", "starting_structure": "a calculated one from the Materials Project"}, "values": {"net_doping_per_cm3": [1e+18, 1e+19, 1e+20, 1e+21], "seebeck_coefficient_microvolt_per_K": {"300 K": [-412, -220, -73, null], "600 K": [-502, -306, -130, null], "900 K": [-556, -359, -174, null]}, "seebeck_coefficient_with_scattering_by_density_of_states_microvolt_per_K": {"300 K": [-362, -177, -48, null], "600 K": [-453, -259, -92, null], "900 K": [-505, -309, -129, null]}, "seebeck_coefficient_by_axis_microvolt_per_K": {"a": {"300 K": [-412, -220, -73, null], "600 K": [-502, -306, -130, null], "900 K": [-556, -359, -174, null]}, "c": {"300 K": [-412, -220, -73, null], "600 K": [-502, -306, -131, null], "900 K": [-556, -359, -174, null]}}, "conductivity_over_relaxation_time_1e18_per_ohm_m_s": {"300 K": [0.052, 0.52, 5.0, null], "600 K": [0.051, 0.51, 4.9, null], "900 K": [0.049, 0.49, 4.8, null]}, "conductivity_over_relaxation_time_by_axis_1e18_per_ohm_m_s": {"a": {"300 K": [0.054, 0.54, 5.2, null], "600 K": [0.052, 0.52, 5.1, null], "900 K": [0.051, 0.51, 5.0, null]}, "c": {"300 K": [0.049, 0.48, 4.7, null], "600 K": [0.047, 0.47, 4.6, null], "900 K": [0.046, 0.46, 4.5, null]}}, "fermi_level_above_the_conduction_band_bottom_eV": {"300 K": [-0.06, 0.01, 0.14, null], "600 K": [-0.17, -0.05, 0.12, null], "900 K": [-0.31, -0.12, 0.1, null]}, "conductivity_mass_in_electron_masses": {"300 K": [0.54, 0.54, 0.56, null], "600 K": [0.56, 0.56, 0.57, null], "900 K": [0.57, 0.57, 0.59, null]}, "seebeck_mass_in_electron_masses": {"300 K": [0.53, 0.53, 0.54, null], "600 K": [0.54, 0.54, 0.54, null], "900 K": [0.54, 0.54, 0.55, null]}, "highest_power_factor_over_relaxation_time_1e10_W_per_m_K2_s": {"300 K": 3.0, "600 K": 8.3, "900 K": 15}, "doping_at_that_power_factor_per_cm3": {"300 K": 4e+19, "600 K": 9e+19, "900 K": 2e+20}, "seebeck_coefficient_at_that_power_factor_microvolt_per_K": {"300 K": -129, "600 K": -135, "900 K": -134}, "gap_of_these_bands_eV": 6.73}, "ground_state": {"method": "r²SCAN", "program": "dft", "energy_above_hull_meV_per_atom": 0, "magnetic_order": "none"}, "notes_on_the_results": {"notes": ["The bands are r²SCAN's, corrected by a fit to HSE06's own levels at 36 k-points. Near the edges the fit misses a point that is left out of it by about 1 meV, on average.", "The bands have a gap of 6.73 eV, against a gap of 5.73 eV in r²SCAN with spin–orbit coupling.", "Within 0.3 eV of their bottom, the conduction bands have minima at Γ (one valley).", "A null Seebeck coefficient at one doping is where the Fermi level would lie over 0.5 eV beyond the gap, which wasn't calculated."]}, "run_times": {"this_property": ["r²SCAN+SOC single point with band energies, 4 runs (36 atoms, 32 k-points): from 11 s (bands at 6 k-points) to 48 s (bands at 54 k-points) on 16 vCPUs (AMD EPYC), summing to 1.8 min.", "Gaussian-process model of a hybrid's correction to the bands, 3 runs: 1 to 2 s each on 4 vCPUs (AMD EPYC), summing to 4 s.", "HSE06+SOC single point with band energies, 5 runs (36 atoms, 3×3×3 k-mesh, bands at 6 k-points, light settings): 1.7 to 3.2 min each on 16 vCPUs, summing to 12 min.", "BoltzTraP2, band interpolation and Boltzmann transport (36 atoms, 19 bands, 67 irreducible k-points): 6 s on 4 vCPUs (AMD EPYC).", "BoltzTraP2, band interpolation and search for valleys (36 atoms, 19 bands, 67 irreducible k-points): 3 s on 4 vCPUs (AMD EPYC).", "Together these used 3.8 vCPU-hours."]}}